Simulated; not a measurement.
{"formula": "BaFe2S3", "space_group": "Pm", "property": "band gap and magnetic moments under pressure", "method": {"name": "r²SCAN, from cells of slightly less and more volume with the shape and atoms relaxed, at 0 K", "program": "dft", "known_error": "In our tests of r²SCAN on nine mostly stiff crystals without moments, the gap's dE/d ln V was on average 1.0 eV from the measured one and its dE/dP 7 meV per GPa, though a soft crystal's error per GPa can be many times that, and those tests say nothing of a magnet's slopes."}, "notes": ["The remaining notes are on the crystal's structure and ground state.", "The crystal's structure is within 0.1 Å of space group Amm2.", "r²SCAN can choose the wrong magnetic order, or give one to a crystal that really has none."], "caution": "Some of these results are doubtful; see the notes after them.", "structure": {"cell": {"a": 7.314, "b": 5.238, "c": 7.32, "beta": 106}, "sites": [["Ba", "1a", 0, 0, 0], ["Ba", "1b", 0.3894, 0.5, 0.6129], ["Fe", "2c", 0.5454, 0.2394, 0.1621], ["Fe", "2c", 0.8427, 0.2397, 0.4551], ["S", "1a", 0.105, 0, 0.4717], ["S", "1a", 0.5231, 0, 0.8986], ["S", "1a", 0.5645, 0, 0.4422], ["S", "1b", 0.2905, 0.5, 0.1378], ["S", "1b", 0.8065, 0.5, 0.1934], ["S", "1b", 0.871, 0.5, 0.711]], "relaxed_in": "r²SCAN", "starting_structure": "a measured one from the Crystallography Open Database"}, "values": {"gap_slope_with_pressure_meV_per_GPa": null, "gap_slope_with_log_volume_eV": null, "least_direct_gap_slope_with_log_volume_eV": null, "log_moment_slope_with_log_volume": 0.2, "hydrostatic_bulk_modulus_GPa": 38.2}, "ground_state": {"method": "r²SCAN", "program": "dft", "energy_above_hull_meV_per_atom": 0, "band_gap_eV": 1.13, "magnetic_order": "antiferromagnetic"}, "notes_on_the_results": {"notes": ["With 2% less and more volume (steps of 0.02 in ln V), and the shape and atoms relaxed, in the same magnetic order, the pressure changes by +0.80 and −0.72 GPa, which is a bulk modulus of 38.2 GPa. Each 1% of volume changes a by 0.49%, b by 0.14% and c by 0.46%, and the angles too.", "The r²SCAN gap changes by −32 meV when squeezed and by +16 meV when stretched. Those make no single slope. The squeezed side alone gives a dE/d ln V of 1.60 eV and the stretched side 0.81, and neither counts as a result.", "The least direct gap changes by −36 meV when squeezed and by +20 meV when stretched. Those make no single slope. The squeezed side alone gives a dE/d ln V of 1.80 eV and the stretched side 1.01, and neither counts as a result.", "The integral of the spin density's size, which is 1.21 μB per atom, changes by −0.42% when squeezed and by +0.38% when stretched, so d ln m/d ln V is 0.20.", "The remaining notes are on the crystal's structure and ground state.", "The crystal's relaxation began in space group Cmcm with 12 atoms in the primitive cell, and didn't keep that symmetry.", "Without a U, the gap in r²SCAN of a compound with moments on an open d shell can be several times too narrow."]}, "run_times": {"this_property": ["r²SCAN relaxation in a fixed cell, 7 runs (24 atoms, 75 k-points, spin-polarised): from 68 s (2 steps) to 2.7 min (6 steps) on 16 vCPUs (AMD EPYC), summing to 14 min.", "r²SCAN single point with band energies, 3 runs (24 atoms, 75 k-points, bands at 44 k-points, spin-polarised): 58 to 72 s each on 16 vCPUs (AMD EPYC), summing to 3.3 min.", "Together these used 4.6 vCPU-hours."]}}